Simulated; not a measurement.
{"material": "amorphous Sb₅₀S₂₇Te₂₃", "family": "infrared chalcogenide glasses", "design": {"base": "Sb", "second": "Te", "second_percent": 23, "third": "S", "third_percent": 27, "fourth": null, "fourth_percent": 0}, "nominal_atomic_percent": {"S": 27.0, "Sb": 50.0, "Te": 23.0}, "method": "One cell of this glass, which learned potentials quenched from the melt and DFT then relaxed. One cell's values scatter about the glass's. The melts were cooled under a load, which was chosen to bring six trial glasses near their measured densities. So fast a quench leaves more disorder than a real glass has, and the composition may really crystallise or unmix. VASP then calculated the cells in r²SCAN+rVV10 at one k-point, without spin. A cell counts as relaxed if no force is over 0.15 eV/Å. A learned potential proposes how the ions follow a strain or a field, and directions in which it slides are pinned. That can leave one cell's modulus a fifth too high. The moduli are Voigt's averages, an upper bound. Neighbours are counted within 0.4 Å of the sum of their covalent radii but not across four-membered rings, and their means are over the atoms. The mean bond length averages each kind of bond's median. The formation energy is from the elements' crystals and molecules, whose runs had their own cutoff and k-meshes, with no correction. The electrons' responses are plain r²SCAN's. The spectrum is of independent electrons on a finer mesh, with the empty bands raised by HSE06's shift. Tauc's line is fitted where α is 100,000 to 400,000 per cm. The index is at 1550 nm, from that spectrum alone. The index leaves out the defects' absorption, below the Tauc gap or under 0.25 eV in r²SCAN. A nearly gapless cell's index can be a fifth from the others'.", "check_against_measurements": {"summary": "Against measurements on chalcogenide films and glasses, this method's mean error, and its root-mean-square error in a change, were: density 3% low and 4% (32 cases, and 1 with no value); Young's modulus 14% low and 20% (32 cases); index 7% high and 11% (18 cases); dielectric constant κ 4% high and 24% (8 cases, and 2 with no value); Tauc gap 22% low and 29% (27 cases). Over amorphous materials of all sorts, they were 1% high and 2% for 50 bond lengths, and 1% high and 13% for 53 coordination numbers. Between like materials the Tauc gap did no better than predicting no change. There were too few cases to judge dielectric constant κ. No formation energy or thermal conductivity was compared.", "properties": {"density": {"bar": "met", "least_change_taken_as_resolved": "10%"}, "Young's modulus": {"bar": "missed, with an error in a change of 20%, against a bar of 13% and 44% for predicting no change", "least_change_taken_as_resolved": "22%"}, "refractive index": {"bar": "missed, with an error in a change of 11%, against a bar of 3.5% and 22% for predicting no change", "least_change_taken_as_resolved": "13%"}, "mean bond length": {"bar": "missed, with an error in a change of 2.7% among films, against a bar of 2% and 22% for predicting no change", "least_change_taken_as_resolved": "4%"}, "mean coordination number": {"bar": "missed, with an error in a change of 13% (15% among films), against a bar of 10% and 69% for predicting no change", "least_change_taken_as_resolved": "17%"}}, "failed": {"Tauc gap, between like materials": "an error in a change of 29%, against a bar of 9% and 24% for predicting no change"}}, "atoms_in_the_cell": {"S": 27, "Sb": 50, "Te": 23}, "density_g_per_cm3": 5.23, "youngs_modulus_gpa": 21.693, "mean_coordination": 2.66, "mean_bond_length_angstrom": 2.734, "formation_energy_ev_per_atom": -0.064, "bulk_modulus_gpa": 18.533, "shear_modulus_gpa": 8.312, "failures": [], "structure_from_the_learned_potential": {"cubic_cell_side_angstrom": 14.455, "positions_angstrom": {"S": [[5.787, 1.143, 2.062], [10.745, 6.151, 1.502], [8.513, 11.405, 10.853], [12.794, 5.984, 4.231], [2.199, 2.72, 1.382], [13.674, 4.475, 13.759], [14.41, 0.579, 14.337], [3.035, 0.647, 12.01], [8.007, 4.549, 7.881], [2.484, 12.026, 13.775], [3.11, 0.884, 4.252], [8.93, 12.309, 5.182], [11.235, 10.162, 6.951], [6.74, 12.338, 14.012], [5.704, 9.414, 11.769], [5.413, 2.7, 5.655], [8.845, 0.962, 3.864], [5.959, 7.562, 3.518], [2.199, 5.883, 8.139], [5.412, 7.026, 14.382], [5.748, 7.663, 7.192], [5.731, 5.905, 10.371], [8.887, 8.494, 14.025], [10.77, 2.92, 6.206], [1.053, 12.817, 4.827], [14.201, 1.878, 11.19], [7.842, 4.203, 2.735]], "Sb": [[0.268, 8.039, 12.297], [13.42, 11.763, 4.128], [1.545, 0.441, 2.151], [13.31, 5.624, 11.45], [2.676, 8.811, 2.233], [4.293, 9.205, 13.943], [9.457, 13.776, 10.646], [10.523, 4.456, 8.095], [0.878, 3.879, 10.233], [2.795, 8.138, 8.767], [8.324, 6.33, 1.079], [4.274, 6.367, 2.117], [0.243, 6.136, 6.545], [12.258, 8.467, 4.15], [1.527, 2.219, 6.195], [12.87, 8.983, 1.348], [6.13, 11.824, 11.572], [2.983, 7.403, 11.674], [4.353, 2.857, 3.344], [1.346, 13.252, 11.936], [6.309, 10.518, 1.153], [12.767, 2.305, 13.215], [7.265, 7.032, 12.031], [9.517, 11.313, 13.562], [0.448, 4.165, 2.633], [10.685, 4.75, 3.519], [10.791, 7.501, 12.735], [8.58, 2.136, 1.655], [6.746, 13.881, 3.591], [3.158, 8.774, 5.254], [5.153, 3.931, 11.646], [10.129, 12.318, 7.355], [3.781, 11.574, 6.016], [11.705, 13.649, 2.52], [3.799, 13.855, 0.42], [13.0, 0.569, 8.647], [7.472, 10.367, 4.759], [1.253, 12.029, 7.336], [0.219, 9.245, 9.654], [11.721, 9.844, 9.361], [0.341, 11.07, 1.716], [5.276, 0.268, 6.057], [7.559, 9.32, 7.435], [6.405, 6.068, 5.438], [7.544, 2.71, 9.675], [13.075, 12.916, 0.117], [1.421, 0.215, 8.312], [4.435, 0.228, 10.055], [8.321, 2.872, 5.687], [9.339, 8.552, 3.436]], "Te": [[8.519, 4.651, 13.199], [11.991, 10.125, 12.589], [2.339, 5.123, 4.511], [13.905, 1.944, 4.316], [10.111, 14.153, 13.36], [9.467, 7.423, 10.208], [5.724, 11.364, 8.138], [4.297, 2.888, 9.117], [12.303, 12.678, 10.227], [4.313, 12.023, 2.538], [9.164, 6.731, 5.63], [0.444, 9.021, 5.804], [2.646, 4.794, 12.697], [12.853, 7.097, 8.639], [10.46, 11.135, 1.892], [6.84, 0.564, 11.709], [0.723, 7.081, 1.187], [10.393, 2.56, 10.264], [13.773, 3.521, 7.772], [2.525, 11.369, 10.198], [11.992, 14.013, 6.168], [7.848, 0.697, 7.553], [11.499, 2.48, 1.805]]}}, "structure_relaxed_by_dft": {"cubic_cell_side_angstrom": 14.643, "positions_angstrom": {"S": [[6.016, 1.119, 2.067], [10.864, 6.315, 1.596], [8.771, 11.574, 11.078], [13.003, 6.114, 4.245], [2.284, 2.617, 1.398], [13.359, 4.96, 13.553], [0.186, 0.272, 14.487], [2.889, 0.725, 12.147], [8.267, 4.637, 8.11], [2.654, 12.181, 13.865], [3.308, 0.782, 4.359], [8.863, 12.506, 5.373], [10.764, 10.178, 7.161], [6.763, 12.41, 14.117], [5.764, 9.539, 11.751], [5.698, 2.611, 5.671], [9.032, 0.958, 4.047], [5.949, 7.451, 3.545], [2.156, 6.2, 8.295], [5.608, 7.016, 14.369], [5.783, 7.58, 7.205], [5.652, 6.055, 10.696], [8.957, 8.613, 14.239], [11.031, 2.879, 6.601], [1.058, 13.012, 4.801], [14.355, 2.089, 11.511], [8.05, 4.234, 2.754]], "Sb": [[0.195, 8.344, 12.049], [13.665, 11.803, 4.126], [1.619, 0.27, 1.919], [13.402, 5.957, 11.187], [2.777, 8.608, 2.18], [4.175, 9.035, 14.22], [9.765, 13.987, 10.92], [10.728, 4.398, 8.514], [0.825, 4.026, 10.391], [2.988, 8.471, 8.709], [8.419, 6.389, 1.169], [4.267, 6.138, 2.249], [0.382, 6.341, 6.503], [12.374, 8.554, 4.194], [1.57, 2.27, 6.439], [13.067, 9.007, 1.366], [6.344, 11.883, 11.648], [2.979, 7.65, 11.809], [4.561, 2.717, 3.432], [1.299, 13.44, 12.238], [6.254, 10.572, 0.991], [12.555, 2.759, 13.073], [7.211, 7.353, 12.315], [9.664, 11.452, 13.825], [0.603, 4.046, 2.707], [10.926, 4.842, 3.562], [10.836, 7.615, 12.947], [8.893, 2.149, 1.821], [6.973, 14.047, 3.587], [3.32, 8.967, 5.76], [5.023, 4.176, 12.069], [10.093, 12.519, 7.579], [3.938, 11.823, 6.14], [12.042, 13.747, 2.588], [3.969, 14.001, 0.315], [13.04, 0.55, 8.707], [7.569, 10.474, 4.895], [1.286, 12.312, 7.209], [0.416, 9.694, 9.458], [11.76, 9.551, 9.345], [0.388, 11.067, 1.708], [5.283, 0.183, 5.924], [7.623, 9.259, 7.515], [6.557, 6.031, 5.463], [7.497, 2.714, 9.84], [13.363, 12.926, 0.151], [1.286, 0.221, 8.466], [4.445, 0.288, 10.303], [8.613, 2.912, 5.962], [9.404, 8.679, 3.518]], "Te": [[8.774, 4.932, 13.391], [12.032, 10.302, 12.669], [2.555, 5.196, 4.5], [14.236, 1.974, 4.443], [10.21, 14.315, 13.684], [9.672, 7.642, 10.307], [5.826, 11.408, 8.245], [4.396, 3.009, 9.454], [12.446, 12.913, 10.333], [4.412, 12.163, 2.451], [9.258, 6.887, 5.712], [0.503, 9.148, 5.602], [2.513, 5.151, 13.032], [12.772, 7.135, 8.183], [10.598, 11.357, 2.0], [6.77, 0.631, 11.917], [0.658, 7.101, 1.127], [10.366, 2.613, 10.85], [14.092, 3.689, 7.875], [2.471, 11.523, 10.3], [12.16, 13.922, 6.303], [7.936, 0.761, 7.768], [11.813, 2.648, 1.828]]}}, "run_times": ["melt and quench on a learned NEP in LAMMPS, and an anneal on PET-MAD-S 1.6, 6 runs (100 atoms): 946 to 1,312 s each on 4 vCPUs (AMD EPYC).", "r²SCAN+rVV10 relaxation in VASP, 6 runs (100 atoms): 1,134 to 1,626 s each on 16 vCPUs (AMD EPYC).", "r²SCAN response to a field in VASP, 3 runs (100 atoms): 3,190 to 4,040 s each on 16 vCPUs (AMD EPYC).", "r²SCAN+rVV10 force constants in VASP, 2 runs (100 atoms): 555 to 939 s each on 16 vCPUs (AMD EPYC, Intel Xeon).", "r²SCAN+rVV10 elastic constants in VASP, 6 runs (100 atoms): 943 to 2,214 s each on 16 vCPUs (AMD EPYC, Intel Xeon).", "HSE06 levels in VASP, 4 runs (100 atoms): 159 to 350 s each on 16 vCPUs (AMD EPYC, Intel Xeon).", "r²SCAN optical spectrum in VASP, 4 runs (100 atoms): 521 to 1,042 s each on 16 vCPUs (AMD EPYC, Intel Xeon).", "r²SCAN response to a field in VASP, with no result: 139 s on 16 vCPUs (AMD EPYC)."]}